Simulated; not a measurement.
{"formula": "La3Ni7Zn2", "space_group": "R-3m", "property": "orbital make-up of the electronic states", "method": {"name": "r²SCAN, with Löwdin's projections of the states", "program": "our DFT code", "known_error": "In our tests on 61 crystals, our DFT code and VASP agreed within 0.05 eV on a centre and 1 point on a share nine times in ten, but another choice of orbitals often changes a share by 10 to 60% of itself, and typically moves a centre by 0.1 eV, or by 0.3 for an early metal's d and 0.7 for a metal's p."}, "notes": ["Our DFT code projects the states on free atoms' orbitals, made orthogonal by Löwdin's method, and our own script averages over energy, so counts and shares are approximate.", "A shell's centre is the mean energy of the middle 80% of its filled states, over all its element's atoms, and its marks are the means around their 10% and 90% points. Its count includes its share of the bonds, so a formally empty shell has one too.", "In our tests against measurement (in arXiv:1505.05245 and arXiv:2007.11150), r²SCAN put the d states of Zn and Cd 1.6 to 3.2 eV too high.", "Energies are from the Fermi level, and states are counted down to −12 eV, or −17 for La 5d and Zn 3d. A shell may have gaps between its marks, so its centre is a mean and needn't be a level. Weight in a distant band can pull a mark far out, and the centre too.", "Densities of states are of both spins, and are converged to about 5%, except beside narrow peaks and in dips. Those at the Fermi level are averaged over about 0.1 eV, so beside a steep edge they take in its tail.", "The rest of the states lies in shells that aren't named, such as most elements' outer s, or in no orbital, as between the atoms. Most metals' empty p shells aren't projected on, so their neighbours' counts and shares take in part of that weight.", "The d shell of La is wide enough to take in part of the neighbours' states, so its weight in the filled states and at the Fermi level can be too high.", "The f shell of La is empty in the free atom, so its count is mixed in from other states, and its weight in the filled states and at the Fermi level depends much on the projection."], "values": {"filled_shells": {"La 5d": {"electrons_per_atom": 2.6, "centre_eV": -2.67, "lower_mark_eV": -5.5, "upper_mark_eV": -0.6}, "La 4f": {"electrons_per_atom": 0.3, "centre_eV": -1.83, "lower_mark_eV": -3.5, "upper_mark_eV": -0.4}, "Ni 3d": {"electrons_per_atom": 8.9, "centre_eV": -1.85, "lower_mark_eV": -3.0, "upper_mark_eV": -0.8}, "Zn 3d": {"electrons_per_atom": 9.9, "centre_eV": -7.51, "lower_mark_eV": -7.7, "upper_mark_eV": -7.2}}, "states_at_the_fermi_level_per_eV_per_atom": 0.58, "mean_states_per_eV_per_atom_in_ranges_from_the_fermi_level": {"−1.5 to 0 eV": 1.51, "−0.3 to 0 eV": 0.62, "0 to 0.3 eV": 0.6, "0 to 1.5 eV": 0.71}, "shares_at_the_fermi_level_percent": {"Ni 3d": 45, "La 5d": 25, "La 4f": 4, "the rest": 26}, "states_at_the_fermi_level_per_eV_per_atom_of_its_element": {"La 5d": 0.59, "La 4f": 0.09, "Ni 3d": 0.45, "Zn 3d": 0.014}}, "structure": {"cell": {"a": 5.186, "c": 24.349}, "sites": [["La", "3a", 0, 0, 0], ["La", "6c", 0, 0, 0.1401], ["Ni", "3b", 0, 0, 0.5], ["Ni", "18h", 0.1626, 0.8374, 0.4146], ["Zn", "6c", 0, 0, 0.3313]], "relaxed_in": "r²SCAN", "starting_structure": "a calculated one from the Alexandria database"}, "ground_state": {"method": "r²SCAN", "program": "our DFT code", "energy_above_hull_meV_per_atom": 22, "magnetic_order": "none"}, "notes_on_the_results": {"notes": ["Within 1.5 eV of the Fermi level the density of states, per eV and atom and averaged over about 0.1 eV, is highest (3.30) at −1.25 eV. It stays above half of that from −2.63 to −0.93 eV, which reaches beyond those 1.5 eV. Within 1.5 eV of the Fermi level it is lowest (0.50) at +0.35 eV."]}, "run_times": {"this_property": ["Our DFT code, r²SCAN single point with density of states (12 atoms, 8×8×8 k-mesh, 15×15×15 k-mesh for the density of states): 46 s on 16 vCPUs (AMD EPYC)."]}}